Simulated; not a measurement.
{"material": "amorphous SiO₂/largely crystalline HfO₂ with an oxide layer of 75% Ba and 25% Gd", "family": "dipole layers between amorphous silica and largely crystalline hafnia", "design": {"dopant": "Gd", "codopant": "Ba", "share": 75}, "added_cations_1e14_per_cm2": {"Ba": 5.44, "Gd": 1.81}, "method": "Learned potentials made this structure. NEP89 quenched the two films, and PET-MAD relaxed them, and then, with every mass set to 25 u, melted the middle of the stack at 5000 K, held it at 3200 K for 4.5 ps, cooled it to 1400 K in 9 ps and then to 100 K, and relaxed it. r²SCAN in VASP at 420 eV (PAW, Γ point, dipole correction) then relaxed it for up to 12 steps, towards 0.12 eV/Å. Atoms tagged 0 stayed where the potentials put them, and those tagged 2 moved as one body. A threshold shift is the vacuum step of a blank, which is the same stack with a layer of HfO₂, less this stack's. The learned potential is poor for open 4f shells, so it melted Y in place of Gd, and only the DFT relaxation tells the two apart. There Gd is trivalent, with its 4f electrons held in the core, so their levels are left out of the gap. Our DFT code has no PAW file of Eu, Gd or Yb with 4f in the core, so VASP calculated these cells. The undoped ones are our DFT code's.", "check_against_measurements": "This method missed its check: for six elements, differences between mean shifts were 0.32 V off, where 0.25 was allowed and predicting no change gives 0.44. That supports a large change's direction, and not its size. The other quantities are unchecked. No measured shift was compared for Ba. Measured with Gd alone, in other stacks: about −0.35 V from a cap of unknown dose, though +0.11 V without the gate's silicon overlayer (Caraveo-Frescas et al., Applied Physics Letters, 2012).", "limits": "There is no silicon channel, gate metal or fixed charge, and the layer was put at the interface by hand. The potentials have no explicit long-range electrostatics. PET-MAD's energies favour large dipoles more than r²SCAN's do, so it probably exaggerates differences between layers. The slab's free faces can set its gap. The melt's height is fixed by an assumed volume for each oxide, which the added thickness mostly repeats.", "note": "This is one small glass. Its step scatters from glass to glass by 0.6 to 1.2 V, depending on the layer, so only the mean of many is a prediction. A state's shares are of its weight inside VASP's PAW spheres, and another division would give other shares.", "zero_of_the_shifts": "The blank only adds HfO₂ to HfO₂, which should shift nothing, yet its vacuum step lies 0.26 ± 0.05 V from that of the stack with no layer, for an unknown cause. So the zero of these shifts is unsure by about that much, and those from the blank were mostly more negative than the measured ones.", "threshold_shift_of_all_cells_V": {"mean": -1.005, "standard_error": 0.079, "cells": 126, "mean_from_the_stack_with_no_layer": -0.74}, "r2SCAN": {"vacuum_step_hafnia_less_silica_eV": -0.633, "slab_gap_eV": 4.021, "highest_filled_state_shares": {"O": 0.98, "Si": 0.01, "Hf": 0.0, "Gd": 0.0, "Ba": 0.01}, "lowest_empty_state_shares": {"O": 0.16, "Si": 0.0, "Hf": 0.8, "Gd": 0.01, "Ba": 0.02}, "threshold_shift_V": -0.789, "largest_force_left_eV_per_angstrom": 0.108, "dopants": {"Ba": {"effective_coordination_number": 5.65, "oxygen_bond_angstrom": 2.716, "share_of_its_oxygens_on_Si": 0.44, "share_of_its_oxygens_on_Hf": 0.59}, "Gd": {"effective_coordination_number": 5.2, "oxygen_bond_angstrom": 2.265, "share_of_its_oxygens_on_Si": 0.22, "share_of_its_oxygens_on_Hf": 0.89}}, "Si_O_Si_bridges": 44, "oxygens_on_one_Si": 8, "O_O_bonds": 0}, "structure_from_the_learned_potentials": {"cell_angstrom": [10.5, 10.5, 30.0], "elements": "O O Si O O O O O O Si Si O Si Si Si O O O Si O O O Si O O O Si Si O O Si O O O Si O Si O O Si O O O O O Si O Si O Si Si O O Si Si Si O O O O O Si O O O O Si Si O O O O Hf Hf O Hf O O Hf O Hf O O Hf Hf O Hf O Hf O O O O O O Hf O O O O O Hf O Hf O O Hf Hf O O Hf O O O O O O O O O Hf O O O O Hf O O Hf Hf Hf O O Hf O Hf Hf O O O O O Hf O Gd Ba O O Ba O Ba O O Ba O O Gd Ba Ba O O", "tags": "10000100011111010100010000011110100100011101110110011100100100010010101011121212111122212122221111112211112121212221212212112212111122222222112211111111111111111", "positions_angstrom": [[5.21, 4.345, 10.386], [2.27, 1.735, 8.604], [4.449, 5.534, 6.407], [8.019, 7.15, 5.414], [8.524, 3.012, 6.639], [1.243, 4.016, 10.293], [5.318, 6.712, 5.666], [0.569, 9.319, 8.854], [6.514, 10.289, 7.904], [3.013, 0.807, 9.717], [2.348, 7.775, 12.172], [5.907, 8.677, 10.061], [9.569, 1.222, 13.918], [1.719, 0.901, 12.635], [6.81, 8.898, 8.722], [9.355, 0.069, 14.984], [5.598, 1.404, 6.041], [8.353, 9.028, 9.367], [6.651, 0.181, 6.306], [6.735, 7.722, 7.612], [9.37, 0.597, 8.058], [1.861, 2.553, 12.979], [8.494, 4.187, 7.751], [1.124, 5.967, 8.53], [9.398, 8.479, 7.105], [2.342, 7.92, 7.383], [1.857, 1.486, 7.016], [10.102, 3.964, 10.263], [4.549, 1.21, 9.99], [1.308, 4.689, 14.713], [7.913, 2.611, 11.903], [7.057, 4.287, 8.452], [4.996, 2.444, 12.285], [2.818, 5.676, 6.313], [5.484, 4.293, 8.796], [2.151, 2.513, 15.673], [4.62, 2.615, 6.539], [8.17, 0.663, 5.87], [8.886, 5.684, 7.335], [5.477, 8.74, 11.689], [2.537, 0.188, 13.806], [4.741, 4.976, 13.045], [1.88, 10.378, 6.785], [2.141, 7.238, 13.743], [9.362, 3.027, 11.324], [1.183, 5.664, 10.128], [4.791, 5.529, 8.002], [1.336, 3.101, 14.385], [5.425, 10.363, 12.074], [1.972, 9.331, 8.018], [1.638, 6.504, 7.063], [10.232, 2.613, 14.55], [0.068, 0.691, 12.732], [5.426, 4.056, 12.001], [9.27, 1.555, 6.735], [6.573, 7.714, 5.992], [1.234, 8.831, 11.848], [0.367, 1.914, 6.458], [4.869, 4.063, 5.807], [7.04, 1.664, 10.888], [4.868, 2.918, 8.141], [9.285, 6.987, 6.453], [3.149, 9.836, 9.01], [10.033, 5.631, 10.553], [9.59, 3.572, 8.779], [6.321, 9.27, 5.52], [5.495, 1.259, 11.27], [9.541, 9.507, 8.361], [2.21, 0.827, 11.097], [3.066, 2.214, 6.219], [2.13, 6.508, 11.077], [0.346, 6.641, 6.061], [5.042, 4.012, 20.486], [8.449, 4.378, 20.532], [10.301, 0.439, 20.95], [3.154, 0.716, 23.049], [1.634, 2.962, 18.933], [8.404, 9.807, 22.57], [3.478, 6.811, 19.025], [6.652, 7.402, 24.583], [10.238, 1.666, 19.237], [9.538, 7.052, 14.068], [7.078, 3.957, 12.209], [6.695, 1.733, 18.609], [10.153, 5.963, 23.06], [3.15, 4.589, 24.534], [8.407, 3.299, 24.156], [0.352, 7.932, 16.568], [4.905, 8.55, 24.154], [4.83, 5.17, 18.845], [1.405, 7.079, 22.768], [4.902, 1.834, 22.763], [4.904, 7.082, 22.765], [3.152, 9.84, 24.517], [3.185, 3.246, 20.783], [6.652, 6.103, 18.325], [0.084, 8.358, 19.597], [6.844, 2.375, 16.759], [5.521, 9.352, 15.958], [10.114, 5.689, 20.809], [10.152, 7.402, 24.583], [3.154, 5.962, 23.06], [2.978, 0.513, 20.907], [1.489, 4.451, 20.481], [5.493, 7.695, 18.843], [8.358, 7.312, 18.255], [6.653, 5.966, 23.057], [3.098, 1.586, 19.282], [10.158, 2.149, 24.576], [1.278, 0.394, 18.816], [8.404, 8.553, 24.155], [8.477, 0.876, 18.948], [8.409, 4.558, 22.577], [1.408, 1.833, 22.758], [1.399, 9.805, 22.57], [9.952, 2.732, 17.439], [6.656, 9.845, 24.526], [3.438, 7.626, 17.175], [4.909, 9.806, 22.571], [10.158, 4.591, 24.534], [1.403, 9.626, 20.452], [3.154, 2.146, 24.583], [6.734, 5.61, 20.792], [6.773, 5.77, 16.417], [4.899, 4.555, 22.577], [4.903, 3.298, 24.158], [3.581, 0.467, 17.561], [6.654, 4.592, 24.528], [10.333, 6.96, 18.234], [4.683, 9.286, 17.697], [0.598, 6.611, 14.984], [3.054, 5.824, 20.887], [8.402, 7.082, 22.766], [10.156, 0.714, 23.05], [6.654, 2.152, 24.579], [1.404, 8.549, 24.154], [6.654, 0.716, 23.051], [3.156, 7.399, 24.586], [10.153, 9.843, 24.525], [8.405, 1.833, 22.763], [6.007, 10.403, 18.795], [10.128, 3.198, 20.513], [1.406, 3.298, 24.156], [1.404, 4.554, 22.575], [1.17, 3.961, 17.083], [4.748, 6.87, 14.587], [10.134, 5.467, 16.622], [4.841, 2.516, 19.014], [7.989, 8.53, 15.661], [8.036, 4.55, 18.56], [9.306, 8.265, 11.857], [1.565, 5.692, 18.674], [2.958, 8.556, 19.725], [1.34, 10.336, 16.16], [6.873, 2.931, 20.444], [8.153, 1.736, 13.256], [8.323, 3.938, 16.462], [7.935, 9.068, 20.135], [4.687, 1.292, 14.933], [3.961, 8.159, 11.995], [6.546, 8.078, 12.663]]}, "structure_after_r2SCAN": {"cell_angstrom": [10.5, 10.5, 30.0], "elements": "O O Si O O O O O O Si Si O Si Si Si O O O Si O O O Si O O O Si Si O O Si O O O Si O Si O O Si O O O O O Si O Si O Si Si O O Si Si Si O O O O O Si O O O O Si Si O O O O Hf Hf O Hf O O Hf O Hf O O Hf Hf O Hf O Hf O O O O O O Hf O O O O O Hf O Hf O O Hf Hf O O Hf O O O O O O O O O Hf O O O O Hf O O Hf Hf Hf O O Hf O Hf Hf O O O O O Hf O Gd Ba O O Ba O Ba O O Ba O O Gd Ba Ba O O", "tags": "10000100011111010100010000011110100100011101110110011100100100010010101011121212111122212122221111112211112121212221212212112212111122222222112211111111111111111", "positions_angstrom": [[5.243, 4.338, 10.386], [2.27, 1.735, 8.604], [4.449, 5.534, 6.407], [8.019, 7.15, 5.414], [8.524, 3.012, 6.639], [1.332, 3.922, 10.184], [5.318, 6.712, 5.666], [0.569, 9.319, 8.854], [6.514, 10.289, 7.904], [3.039, 0.802, 9.691], [2.397, 7.675, 12.106], [5.89, 8.632, 10.016], [9.65, 1.164, 13.881], [1.788, 0.847, 12.557], [6.81, 8.898, 8.722], [9.455, 0.083, 15.019], [5.598, 1.404, 6.041], [8.349, 9.026, 9.357], [6.651, 0.181, 6.306], [6.735, 7.722, 7.612], [9.37, 0.597, 8.058], [1.899, 2.508, 12.776], [8.494, 4.187, 7.751], [1.124, 5.967, 8.53], [9.398, 8.479, 7.105], [2.342, 7.92, 7.383], [1.857, 1.486, 7.016], [10.193, 3.873, 10.242], [4.571, 1.201, 9.98], [1.373, 4.665, 14.484], [8.004, 2.504, 11.828], [7.057, 4.287, 8.452], [5.117, 2.393, 12.244], [2.818, 5.676, 6.313], [5.484, 4.293, 8.796], [2.273, 2.46, 15.42], [4.62, 2.615, 6.539], [8.17, 0.663, 5.87], [8.886, 5.684, 7.335], [5.502, 8.689, 11.645], [2.686, 0.131, 13.655], [4.887, 4.889, 13.076], [1.88, 10.378, 6.785], [2.234, 7.208, 13.694], [9.476, 2.893, 11.277], [1.284, 5.575, 10.106], [4.791, 5.529, 8.002], [1.414, 3.081, 14.18], [5.482, 10.308, 12.02], [1.972, 9.331, 8.018], [1.638, 6.504, 7.063], [10.299, 2.615, 14.399], [0.16, 0.584, 12.739], [5.534, 4.002, 11.98], [9.27, 1.555, 6.735], [6.573, 7.714, 5.992], [1.197, 8.612, 11.717], [0.367, 1.914, 6.458], [4.869, 4.063, 5.807], [7.116, 1.57, 10.811], [4.868, 2.918, 8.141], [9.285, 6.987, 6.453], [3.149, 9.836, 9.01], [10.148, 5.524, 10.601], [9.59, 3.572, 8.779], [6.321, 9.27, 5.52], [5.565, 1.202, 11.224], [9.541, 9.507, 8.361], [2.176, 0.717, 11.011], [3.066, 2.214, 6.219], [2.289, 6.346, 11.053], [0.346, 6.641, 6.061], [5.213, 3.934, 20.229], [8.591, 4.261, 20.256], [10.49, 0.375, 20.676], [3.328, 0.66, 22.753], [1.777, 2.883, 18.729], [8.577, 9.752, 22.274], [3.645, 6.742, 18.781], [6.826, 7.347, 24.288], [10.41, 1.605, 18.996], [9.624, 7.017, 14.014], [7.199, 3.883, 12.098], [6.854, 1.673, 18.367], [10.327, 5.908, 22.764], [3.323, 4.534, 24.238], [8.581, 3.243, 23.861], [0.476, 7.841, 16.493], [5.079, 8.495, 23.858], [4.974, 5.103, 18.605], [1.579, 7.024, 22.472], [5.076, 1.779, 22.468], [5.078, 7.026, 22.47], [3.325, 9.784, 24.221], [3.358, 3.193, 20.52], [6.804, 6.014, 18.121], [0.258, 8.315, 19.395], [6.973, 2.268, 16.503], [5.637, 9.28, 15.8], [10.26, 5.636, 20.387], [10.326, 7.346, 24.287], [3.328, 5.907, 22.764], [3.163, 0.456, 20.635], [1.667, 4.374, 20.217], [5.649, 7.619, 18.597], [8.512, 7.169, 18.145], [6.827, 5.91, 22.762], [3.265, 1.539, 19.032], [10.331, 2.094, 24.281], [1.45, 0.341, 18.56], [8.578, 8.498, 23.859], [8.629, 0.849, 18.74], [8.582, 4.502, 22.282], [1.582, 1.778, 22.462], [1.573, 9.75, 22.274], [10.092, 2.685, 17.25], [6.83, 9.79, 24.23], [3.593, 7.532, 16.926], [5.083, 9.751, 22.275], [10.332, 4.536, 24.239], [1.59, 9.583, 20.178], [3.328, 2.09, 24.288], [6.896, 5.519, 20.517], [6.934, 5.739, 16.211], [5.073, 4.5, 22.282], [5.077, 3.243, 23.863], [3.748, 0.43, 17.32], [6.828, 4.537, 24.232], [10.477, 6.823, 18.174], [4.795, 9.225, 17.536], [0.69, 6.57, 14.909], [3.21, 5.779, 20.628], [8.576, 7.027, 22.47], [10.329, 0.659, 22.755], [6.827, 2.096, 24.284], [1.578, 8.494, 23.859], [6.827, 0.661, 22.756], [3.33, 7.344, 24.29], [10.327, 9.788, 24.23], [8.579, 1.778, 22.468], [6.166, 10.348, 18.551], [10.28, 3.129, 20.28], [1.58, 3.242, 23.86], [1.578, 4.498, 22.279], [1.332, 3.897, 16.863], [4.85, 6.875, 14.535], [10.265, 5.408, 16.484], [5.012, 2.452, 18.771], [8.126, 8.48, 15.609], [8.092, 4.384, 18.308], [9.274, 7.935, 11.728], [1.767, 5.62, 18.453], [3.154, 8.553, 19.367], [1.517, 10.171, 15.954], [7.027, 2.832, 20.229], [8.226, 1.637, 13.19], [8.453, 3.873, 16.174], [8.1, 9.032, 19.882], [4.854, 1.242, 14.858], [3.989, 8.121, 11.918], [6.594, 8.003, 12.576]]}, "run_times": ["melt and quench of 2 cells with the learned potential PET-MAD, 64 runs (161 atoms): 1,948 to 7,378 s each on 4 vCPUs (AMD EPYC, Intel Xeon).", "r²SCAN relaxation in VASP, 126 runs (161 atoms): 1,208 to 7,001 s each on 16 vCPUs (AMD EPYC, Intel Xeon).", "HSE06 single point in VASP, 4 runs (161 atoms): 1,937 to 2,268 s each on 16 vCPUs (AMD EPYC)."]}